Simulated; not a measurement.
{"formula": "CsSrVO4", "space_group": "P2_1/m", "property": "band gap", "method": {"name": "HSE06, without phonons or spin–orbit coupling, but for the values that name the coupling", "program": "dft"}, "notes": ["Coordinates of k are in the reciprocal axes of the conventional cell."], "values": {"band_gap_eV": 5.67, "gap_type": "indirect, but nearly direct", "valence_top_at": "zone-boundary point k = (0, 0, 0.5)", "conduction_bottom_at": "Γ", "least_direct_gap_eV": 5.69, "least_direct_gap_at": "Γ", "band_gap_with_spin_orbit_eV": 5.67}, "structure": {"cell": {"a": 6.13, "b": 5.992, "c": 7.959, "beta": 106.5}, "sites": [["Cs", "2e", 0.2117, 0.25, 0.4321], ["Sr", "2e", 0.2768, 0.25, 0.948], ["V", "2e", 0.7374, 0.25, 0.8391], ["O", "2e", 0.9061, 0.25, 0.7006], ["O", "2e", 0.9155, 0.25, 0.0461], ["O", "4f", 0.4405, 0.5231, 0.1859]], "relaxed_in": "r²SCAN", "starting_structure": "a calculated one from the Alexandria database"}, "ground_state": {"method": "r²SCAN", "program": "dft", "energy_above_hull_meV_per_atom": 22, "band_gap_eV": 4.45, "magnetic_order": "none"}, "notes_on_the_results": {"notes": ["Spin–orbit coupling doesn't change the gap in r²SCAN on this structure, and so is taken not to change HSE06's."], "on_the_method": {"known_error": "In our tests on 35 oxides of early transition metals to which it gave over 4 eV, HSE06's gap was always wider than the measured one, mostly an edge of absorption, by 1.0 eV on average."}}, "run_times": {"this_property": ["HSE06 single point with band energies (14 atoms, 24 k-points, bands at 6 k-points): 13 s on 16 vCPUs (AMD EPYC).", "r²SCAN+SOC single point with band energies (14 atoms, 36 k-points, with a search for the band edges over many further k-points): 10 s on 16 vCPUs (AMD EPYC).", "Together these used 6.1 vCPU-minutes.", "Of these, the runs added for a study of the band edges with spin–orbit coupling (methods run: r²SCAN+SOC) used 2.7 vCPU-minutes.", "A calculation may also rest on runs that weren't added for it."]}}